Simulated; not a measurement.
{"formula": "MnPt", "space_group": "P4/mmm", "property": "orbital make-up of the electronic states", "method": {"name": "r²SCAN, with Löwdin's projections of the states", "program": "our DFT code", "known_error": "In our tests on 61 crystals, our DFT code and VASP agreed within 0.05 eV on a centre and 1 point on a share nine times in ten, but another choice of orbitals often changes a share by 10 to 60% of itself, and typically moves a centre by 0.1 eV, or by 0.3 for an early metal's d and 0.7 for a metal's p."}, "notes": ["Our DFT code projects the states on free atoms' orbitals, made orthogonal by Löwdin's method, and our own script averages over energy, so counts and shares are approximate.", "A shell's centre is the mean energy of the middle 80% of its filled states, over all its element's atoms, and its marks are the means around their 10% and 90% points. Its count includes its share of the bonds, so a formally empty shell has one too.", "Energies are from the Fermi level, and states are counted down to −12 eV. A shell may have gaps between its marks, so its centre is a mean and needn't be a level. Weight in a distant band can pull a mark far out, and the centre too.", "Densities of states are of both spins, and are converged to about 5%, except beside narrow peaks and in dips. Those at the Fermi level are averaged over about 0.1 eV, so beside a steep edge they take in its tail.", "These states are calculated without spin–orbit coupling, which would split Pt 5d.", "The remaining notes are on the crystal's structure and ground state.", "r²SCAN can give a metal moments that are too large, or that the real one lacks, and can choose the wrong order.", "r²SCAN's large moments on Mn made several metals' volumes over 5% too large in our tests."], "caution": "Some of these results are doubtful; see the notes after them.", "values": {"filled_shells": {"Mn 3d": {"electrons_per_atom": 5.5, "centre_eV": -3.79, "lower_mark_eV": -5.8, "upper_mark_eV": -1.8}, "Pt 5d": {"electrons_per_atom": 9.1, "centre_eV": -4.02, "lower_mark_eV": -6.1, "upper_mark_eV": -1.8}}, "states_at_the_fermi_level_per_eV_per_atom": 0.088, "mean_states_per_eV_per_atom_in_ranges_from_the_fermi_level": {"−1.5 to 0 eV": 0.43, "−0.3 to 0 eV": 0.079, "0 to 0.3 eV": 0.19, "0 to 1.5 eV": 0.97}, "shares_at_the_fermi_level_percent": {"Mn 3d": 23, "Pt 5d": 18, "the rest": 60}, "states_at_the_fermi_level_per_eV_per_atom_of_its_element": {"Mn 3d": 0.04, "Pt 5d": 0.031}}, "structure": {"cell": {"a": 2.834, "c": 3.659}, "sites": [["Mn", "1a", 0, 0, 0], ["Pt", "1d", 0.5, 0.5, 0.5]], "relaxed_in": "r²SCAN", "starting_structure": "a measured one from the Crystallography Open Database"}, "ground_state": {"method": "r²SCAN", "program": "our DFT code", "energy_above_hull_meV_per_atom": 0, "magnetic_order": "antiferromagnetic"}, "notes_on_the_results": {"notes": ["Within 1.5 eV of the Fermi level the density of states, per eV and atom and averaged over about 0.1 eV, is highest (2.08) at +1.10 eV. Within 1.5 eV of the Fermi level it is lowest (0.076) at −0.10 eV.", "The rest of the states lies in shells that aren't named, such as most elements' outer s, or in no orbital, as between the atoms. At the Fermi level it is so large that the named shells are a poor description. Most metals' empty p shells aren't projected on, so their neighbours' counts and shares take in part of that weight."]}, "run_times": {"this_property": ["Our DFT code, r²SCAN single point with density of states (4 atoms, 810 k-points, 4,608-point k-mesh for the density of states, spin-polarised): 11 s on 4 vCPUs (AMD EPYC)."]}}